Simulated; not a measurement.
{"formula": "Rb2CeBr8", "space_group": "C2/m", "property": "one free layer's structure and bands, and the energy to peel it off the crystal", "method": {"name": "r²SCAN+rVV10, with HSE06 for the gap that is marked so", "program": "dft", "known_error": "In our tests its exfoliation energies lay within the wide scatter of measurements for three crystals and 35% under the one measurement for a fourth, the gaps of 11 monolayers were on average a fifth narrower than tunnelling spectra give on a substrate (which itself narrows them), and the ionisation energies of three dichalcogenides were within 0.15 eV of the usual values on a substrate, so that with the narrow gaps their affinities came out 0.4 to 0.6 eV too large, while wide-gap BN's ionisation energy was 1.5 eV too small. Those tests were all without HSE06."}, "notes": ["The layer's values leave out spin–orbit coupling.", "The shortest contact between the crystal's layers is Br–Br.", "The layer was relaxed with about 14 Å of vacuum between its images, keeping its symmetry, and wasn't tested for distortions or unstable vibrations. Its cell is converged to about 0.3% by its stress, with any steps made between relaxations in fixed cells.", "The space group and the ground state are the bulk crystal's, as are the sizes of the errors in the later notes, though their warnings about the method hold for the layer too.", "The remaining notes are on the crystal's structure and ground state.", "r²SCAN leaves the 4f electron of trivalent Ce at the Fermi level, which can make an insulator a metal. A partly filled 4f shell has several states in r²SCAN, and a calculation can end in one that is up to 0.1 eV per atom above the lowest."], "caution": "Some of these results are doubtful; see the notes after them.", "values": {"exfoliation_energy_meV_per_Å2": 7.3, "exfoliation_energy_meV_per_atom": 54, "exfoliation_energy_from_a_better_stacking_meV_per_Å2": 9.6, "layer_band_gap_eV": 1.5, "layer_gap_is_direct": true, "layer_valence_top_at": "Γ", "layer_conduction_bottom_at": "Γ", "layer_band_gap_hse06_eV": 2.61, "layer_ionisation_energy_eV": 7.36, "layer_electron_affinity_eV": 5.87, "layer_magnetic_order": "none", "layer_thickness_between_outermost_nuclei_Å": 3.77, "layer_strain_when_freed_percent": {"least": -0.8, "greatest": 2.7}, "layer_spacing_in_the_crystal_Å": 5.49, "shortest_contact_between_layers_Å": 3.75}, "structure": {"free_layer": {"layer_group_in_its_standard_setting": "p112/m", "cell": {"a": 8.246, "b": 10.248, "gamma": 103.09}, "columns": ["element", "x", "y", "height_Å"], "atoms": [["Rb", 0.4122, 0.7939, 0.0], ["Rb", 0.5878, 0.2061, 0.0], ["Ce", 0.0, 0.0, 0.0], ["Br", 0.2531, 0.0316, -1.887], ["Br", 0.7469, 0.9685, -1.887], ["Br", 0.01, 0.2776, 0.0], ["Br", 0.3554, 0.4392, 0.0], ["Br", 0.6446, 0.5608, 0.0], ["Br", 0.99, 0.7224, 0.0], ["Br", 0.2531, 0.0316, 1.887], ["Br", 0.7469, 0.9685, 1.887]], "relaxed_in": "r²SCAN+rVV10"}, "bulk_crystal": {"cell": {"a": 11.42, "b": 10.981, "c": 8.314, "beta": 121.68}, "sites": [["Rb", "4i", 0.2093, 0, 0.6189], ["Ce", "2a", 0, 0, 0], ["Br", "4i", 0.284, 0, 0.2748], ["Br", "4i", 0.4384, 0, 0.0816], ["Br", "8j", 0.0303, 0.1719, 0.7781]], "relaxed_in": "r²SCAN+rVV10", "starting_structure": "a calculated one from the Alexandria database"}}, "ground_state": {"method": "r²SCAN+rVV10", "program": "dft", "energy_above_hull_meV_per_atom": 72, "magnetic_order": "none"}, "notes_on_the_results": {"notes": ["By an estimate from runs of rigid layers, the crystal would gain 2.3 meV/Å² by sliding its layers to another stacking.", "Where the edges lie is less sure than the gap, since other valleys may come close.", "In HSE06, by the DFT code, at the same positions and without spin–orbit coupling, the layer's gap is 2.61 eV, direct or nearly so. The crystal's gap in HSE06 is 2.18 eV.", "The remaining notes are on the crystal's structure and ground state.", "At its size, the gap in r²SCAN+rVV10 is typically 20 to 40% too narrow, by our tests, and can be under half the real one.", "Its Ce comes out tetravalent, with no moment, which is doubtful in a compound without N, O, F or Cl: in our tests Ce was trivalent in all 30 such compounds that had a gap and a measured structure, though most of their formulas ask for that. So the real crystal, if it exists, may have moments on Ce, and then a narrower gap or none, whatever the method's usual error."]}, "run_times": {"this_property": ["r²SCAN+rVV10 single point, 80 runs (11 atoms, 112 k-points): 5 to 33 s each on 16 vCPUs, summing to 20 min.", "r²SCAN+rVV10 single point, 2 runs (11 atoms, cell with vacuum): 28 s (9 k-points) and 67 s (16 k-points) on 4 vCPUs (Intel Xeon).", "r²SCAN+rVV10 relaxation in a fixed cell, 7 runs (11 atoms, 16 k-points, cell with vacuum): from 11 s to 28 s (both of those: 6 steps) on 16 vCPUs, summing to 2.5 min.", "r²SCAN+rVV10 single point with band energies, 2 runs (11 atoms, 9 k-points, cell with vacuum): 13 s (bands at 10 k-points) and 34 s (bands at 28 k-points) on 16 vCPUs.", "HSE06 single point with band energies, 2 runs (11 atoms, bands at 3 k-points): 1.7 min (36 k-points) and 3.1 min (4 k-points, cell with vacuum) on 32 vCPUs (Intel Xeon).", "Together these used 8.9 vCPU-hours."]}}